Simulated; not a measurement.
{"formula": "Na2Ag2HfTe4", "space_group": "C2/m", "property": "optical response and colour of a metal", "method": {"name": "r²SCAN+rVV10", "program": "dft", "known_error": "In our tests on 21 metals, its reflectance near 633 nm missed the measured one by 4 percentage points in the median, but by 19 to 28 in copper, TiN and AuAl₂, and in an earlier test by 38 in VN."}, "notes": ["The spectrum is that of independent particles, without local fields or spin–orbit coupling. The free electrons' damping isn't calculated, but taken as 0.1 eV. The transitions between bands are smeared by 0.1 eV, and their lifetimes, which would smooth peaks and dips, are left out.", "A reflectance is a flat surface's at normal incidence, and the colour is that of its mirror reflection in daylight. They and ε are means over polarisations. The film is free-standing and has that mean ε, and the sunlight is AM1.5G. The sphere is far smaller than the wavelength, and a value for a range is a mean over photon energy. The dip is the lowest clear local minimum from 390 to 750 nm, and its place is only rough.", "r²SCAN+rVV10 puts the filled d bands of Ag too high, so any transitions from them begin too low, in a true metal by some tenths of an eV.", "The remaining notes are on the crystal's structure and ground state.", "r²SCAN+rVV10 puts Cu's and Ag's filled d levels too high, so such a compound's gap is typically 0.6 to 1.1 eV too narrow, and can close."], "caution": "Some of these results are doubtful; see the notes after them.", "values": {"unscreened_plasma_energy_of_free_electrons_eV": null, "polarisation_of_plasmon_and_onset": "none, as they are those of the mean ε", "lowest_plasmon_eV": null, "interband_onset_eV": null, "reflectance_percent": {"450 nm": 30, "550 nm": 38, "633 nm": 38, "650 nm": 38}, "permittivity_at_633_nm": {"ε1": 12, "ε2": 9.8}, "dip_in_reflectance": {"wavelength_nm": 400, "reflectance_percent": 26}, "interband_ε2": {"0.5 eV": 2.4, "0.75 eV": 2.0, "1 eV": 1.5, "1.25 eV": 1.7, "1.5 eV": 5.9, "2 eV": 10, "3 eV": 5.8, "5 eV": 9.9}, "colour_CIELAB": {"L*": 67, "a*": -2, "b*": 9, "C*": 9}, "sunlight_absorbed_by_an_opaque_piece_percent": 66, "daylight_through_a_10_nm_film_percent": 39, "width_of_hyperbolic_range_eV": 0.0, "absorption_of_a_small_sphere_in_water_um2_per_um3": {"400 to 700 nm": 12, "700 to 1350 nm": 1.6}, "mean_interband_ε2_from_800_to_2500_nm": 2.4}, "structure": {"cell": {"a": 15.995, "b": 4.23, "c": 7.988, "beta": 115.78}, "sites": [["Na", "4i", 0.1383, 0, 0.5813], ["Ag", "4i", 0.3135, 0, 0.0227], ["Hf", "2a", 0, 0, 0], ["Te", "4i", 0.2012, 0, 0.2253], ["Te", "4i", 0.4987, 0, 0.7436]], "relaxed_in": "r²SCAN+rVV10", "starting_structure": "a calculated one from the Alexandria database"}, "ground_state": {"method": "r²SCAN+rVV10", "program": "dft", "energy_above_hull_meV_per_atom": 42, "magnetic_order": "none"}, "notes_on_the_results": {"notes": ["In this method it is a semimetal, whose few free carriers depend on how the Fermi level is smeared. Their plasma energy comes out about 0.3 eV (0.5 along b, 0.2 at 4° from c and 0.1 nearly perpendicular to the bc plane), which is too rough to count as a value, and the plasmon gets none either.", "Up to 8 eV, the mean ε₂ of the transitions between bands has local peaks of 11 at 2.1 eV and 11 at 4.3 eV. It is already over 1 at 0.3 eV, the lowest energy that is looked at, so no onset is given.", "At 633 nm, by axis, ε is 7.3 + 9.6i at 28° from a, 12 + 7.7i at 54° from c and 16 + 12i along b. Depending on the polarisation, the reflectance runs from 31 to 42%, a contrast of 11 points.", "The absorption of a small sphere of it in water has no strong, clear peak between 0.5 and 5 eV, but rises to 42 μm² per μm³ by 5 eV. The sphere's plasmon needs ε₁ near −3.5 and a small ε₂.", "From 4.63 eV to 6.20 eV, ε₁ is negative for one polarisation and positive for another. But to count as hyperbolic it has to be larger in size than ε₂ in both, and no such range is 0.05 eV wide. Within that stretch it comes nearest at 5.99 eV, where ε is −0.95 + 6.7i at 29° from c and 1.0 + 7.2i at 55° from a."]}, "run_times": {"this_property": ["r²SCAN+rVV10 single point with independent-particle optics (9 atoms, 288 k-points, 145 bands, k·p interpolation between the k-points): 77 s on 16 vCPUs (Intel Xeon)."]}}